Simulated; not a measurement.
{"formula": "SrRhGa3", "space_group": "P6_3/mmc", "property": "relaxed structure and formation energy", "method": {"name": "r²SCAN", "program": "dft", "known_error": "On alloys and other crystals with few anions or none in our tests, it missed measured formation enthalpies by 0.05 eV per atom and volumes by 1.5% on average. Its competing phases and elements may have used any of our builds. Put on one zero, their energies agreed within 0.13 meV per atom in nine of ten, but about one magnetic run in fifty ended in another state."}, "notes": ["A learned potential took the relaxation's first steps, and DFT finished it. No distortion of lower symmetry was looked for, except any that an order of spins or orbitals brings, so the crystal may be unstable against one.", "The hull is built from a list of measured and predicted phases of these elements, in the same method. Most of those were relaxed by a learned potential and then loosely by DFT, which in a few left the potential's cell as it was.", "In our tests the cohesive energies of 22 transition metals missed by 0.4 eV per atom on average, and a compound carries its elements' errors in proportion.", "The states at the Fermi level are averaged over about 0.1 eV.", "The formation energy is relative to fcc Sr (ferromagnetic in r²SCAN, unlike the real metal; the moments lower that metal by about 8 meV per Sr atom), fcc Rh and α-Ga.", "Our list of phases has no other structure of this formula, so none was compared."], "values": {"formation_energy_eV_per_atom": -0.535, "energy_above_hull_meV_per_atom": 120, "cohesive_energy_eV_per_atom": 3.69, "band_gap_eV": 0.0, "states_at_fermi_level_per_eV_per_atom": 0.58, "unenhanced_sommerfeld_coefficient_mJ_per_K2_per_mol_of_atoms": 1.37, "density_g_per_cm3": 6.65, "volume_Å3_per_atom": 19.95, "magnetic_order": "none", "dimensions_of_bonding": 3, "is_polar": false, "nearest_neighbours_Å": {"Rh–Ga": 2.51, "Sr–Ga": 3.19}, "neighbours": {"Sr": "12 Ga (6 at 3.19 and 6 at 3.27 Å) [anticuboctahedron]", "Rh": "6 Ga at 2.51 Å and 2 Rh at 2.85 Å", "Ga": "2 Rh at 2.51 Å (69° apart), 2 Ga at 2.78 Å and 4 Sr (2 at 3.19 and 2 at 3.27 Å)"}, "shortest_distances_of_other_pairs_Å": {"Sr–Rh": 3.94}, "lowest_mixture_of_other_formulas": [{"formula": "SrGa2", "space_group": "P6/mmm", "share_of_atoms": 0.429, "formation_energy_eV_per_atom": -0.602, "structure_is_from": "the Materials Project"}, {"formula": "SrRh2Ga3", "space_group": "Cmcm", "share_of_atoms": 0.343, "formation_energy_eV_per_atom": -0.736, "structure_is_from": "OQMD"}, {"formula": "Rh3Ga5", "space_group": "P-1", "share_of_atoms": 0.229, "formation_energy_eV_per_atom": -0.633, "structure_is_from": "the Materials Project"}], "energy_above_that_mixture_meV_per_atom": 120}, "structure": {"cell": {"a": 6.361, "c": 5.694}, "sites": [["Sr", "2c", "1/3", "2/3", 0.25], ["Rh", "2a", 0, 0, 0], ["Ga", "6h", 0.8123, 0.6246, 0.25]], "relaxed_in": "r²SCAN", "before_relaxation": {"source": "a calculated one from the Alexandria database", "space_group": "P6_3/mmc", "cell": {"a": 6.423, "c": 5.732}, "sites": [["Sr", "2c", "1/3", "2/3", 0.25], ["Rh", "2a", 0, 0, 0], ["Ga", "6h", 0.8117, 0.6234, 0.25]]}}, "notes_on_the_results": {"notes": ["No lower state came from starting with parallel or opposed spins."]}, "run_times": {"relaxation_and_ground_state": ["The learned potential PET-MAD, first guess at the structure, which DFT may not use (10 atoms): 15 s on 4 vCPUs (AMD EPYC).", "r²SCAN single point, 6 runs (10 atoms): from 10 s (6×6×6 k-mesh, light settings) to 21 s (576 k-points) on 4 vCPUs (Intel Xeon), summing to 96 s.", "r²SCAN single point, 4 runs (20 atoms, 108 k-points, spin-polarised, light settings): 16 to 26 s each on 16 vCPUs (Intel Xeon), summing to 83 s.", "r²SCAN relaxation, 2 runs (10 atoms, 5 steps): 6 s (576 k-points) and 10 s (252 k-points) on 16 vCPUs.", "r²SCAN single point with band energies (10 atoms, 252 k-points, bands at 132 k-points): 16 s on 16 vCPUs (Intel Xeon).", "Together these used 38 vCPU-minutes."]}}